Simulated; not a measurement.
{"series": "surface segregation, as the strain changes (dopant: Te; crystal: Si; face: (001)-2×1; cover: H)", "what_changes": "the strain", "about": "These values are gathered from the members' own records, and the series may have further members that aren't given here. A pair of members is compared in the methods that have both. The methods disagree on it if two put it in opposite orders, each by more than any stated margin, and it's otherwise too close to tell if one is within that margin. Signs are counted likewise. A percentage is null where the mean size is within the margin. Agreement between methods doesn't show that they're right.", "quantities": [{"quantity": "the segregation energy from a deep layer to the lowest site in the outermost layer of the atoms that it replaces, with any cover left in place, in eV", "methods_and_checks": ["Plane-wave PAW DFT on slabs in the DFT code, with no zero-point terms. The structures were relaxed with r²SCAN+rVV10, and any other method is a single point on those. This sort of step missed our check against measurements. Against 6 measured segregation enthalpies on Si(001) and Ge(001), r²SCAN+rVV10 was off by 0.29 eV on average (53% of their mean size), and too low in 4. On the same structures the error was 0.30 eV (53%) in HSE06-D3(BJ), 0.26 eV (47%) in rev-vdW-DF2, 0.28 eV (51%) in RPBE. Of 9 differences over 0.3 eV between those cases, r²SCAN+rVV10 had the right sign in 8, and was off by 0.39 eV (72%) on average. The references are all one laboratory's, from growth that may not have reached equilibrium, and no compound was checked. RPBE has no dispersion term, so can put a state that dispersion binds, as it does a large adsorbed molecule, far too high. The methods' agreement is therefore also counted without it. "], "members": [{"member": "strained by −3.0% in its plane", "note": "Its own record lists a doubt. The program warned of one of its states in HSE06-D3(BJ).", "r²SCAN+rVV10": -0.84, "HSE06-D3(BJ)": -0.94, "rev-vdW-DF2": -0.75, "RPBE": -0.74}, {"member": "strained by −1.5% in its plane", "note": "Its own record lists a doubt. The program warned of one of its states in HSE06-D3(BJ).", "r²SCAN+rVV10": -0.87, "HSE06-D3(BJ)": -0.97, "rev-vdW-DF2": -0.78, "RPBE": -0.78}, {"member": "none", "note": "Its own record lists a doubt.", "r²SCAN+rVV10": -0.86, "HSE06-D3(BJ)": -0.92, "rev-vdW-DF2": -0.77, "RPBE": -0.8}, {"member": "strained by +1.5% in its plane", "note": "Its own record lists a doubt. The program warned of one of its states in HSE06-D3(BJ).", "r²SCAN+rVV10": -0.74, "HSE06-D3(BJ)": -0.75, "rev-vdW-DF2": -0.7, "RPBE": -0.79}, {"member": "strained by +3.0% in its plane", "note": "The program warned of one of its states in HSE06-D3(BJ).", "r²SCAN+rVV10": 0.68, "HSE06-D3(BJ)": 0.63, "rev-vdW-DF2": 0.66, "RPBE": 0.65}], "agreement": {"margin": 0.03, "all methods but RPBE": {"on_each_member's_sign": {"agree": 5, "disagree": 0}, "on_each_pair's_order": {"agree": 7, "disagree": 0, "too_close_to_tell": 3}}, "all methods": {"on_each_member's_sign": {"agree": 5, "disagree": 0}, "on_each_pair's_order": {"agree": 4, "disagree": 1, "too_close_to_tell": 5}}, "HSE06-D3(BJ) against r²SCAN+rVV10": {"on_each_member's_sign": {"agree": 5, "disagree": 0}, "on_each_pair's_order": {"agree": 7, "disagree": 0, "too_close_to_tell": 3}, "mean_difference": -0.064, "mean_absolute_difference_as_percent_of_the_mean_size": 8.0, "mean_absolute_difference_in_changes_between_members_as_percent_of_their_mean_size": 7.1}, "rev-vdW-DF2 against r²SCAN+rVV10": {"on_each_member's_sign": {"agree": 5, "disagree": 0}, "on_each_pair's_order": {"agree": 7, "disagree": 0, "too_close_to_tell": 3}, "mean_difference": 0.058, "mean_absolute_difference_as_percent_of_the_mean_size": 8.3, "mean_absolute_difference_in_changes_between_members_as_percent_of_their_mean_size": 8.4}, "RPBE against r²SCAN+rVV10": {"on_each_member's_sign": {"agree": 5, "disagree": 0}, "on_each_pair's_order": {"agree": 4, "disagree": 1, "too_close_to_tell": 5}, "mean_difference": 0.034, "mean_absolute_difference_as_percent_of_the_mean_size": 8.3, "mean_absolute_difference_in_changes_between_members_as_percent_of_their_mean_size": 13.0}}}, {"quantity": "the segregation energy from a deep layer to the lowest site in the second outermost layer of the atoms that it replaces, with any cover left in place, in eV", "methods_and_checks": ["Plane-wave PAW DFT on slabs in the DFT code, with no zero-point terms. The structures were relaxed with r²SCAN+rVV10, and any other method is a single point on those. This sort of step missed our check against measurements. Against 6 measured segregation enthalpies on Si(001) and Ge(001), r²SCAN+rVV10 was off by 0.29 eV on average (53% of their mean size), and too low in 4. On the same structures the error was 0.30 eV (53%) in HSE06-D3(BJ), 0.26 eV (47%) in rev-vdW-DF2, 0.28 eV (51%) in RPBE. Of 9 differences over 0.3 eV between those cases, r²SCAN+rVV10 had the right sign in 8, and was off by 0.39 eV (72%) on average. The references are all one laboratory's, from growth that may not have reached equilibrium, and no compound was checked. RPBE has no dispersion term, so can put a state that dispersion binds, as it does a large adsorbed molecule, far too high. The methods' agreement is therefore also counted without it. "], "members": [{"member": "strained by −3.0% in its plane", "note": "Its own record lists a doubt. The program warned of one of its states in HSE06-D3(BJ).", "r²SCAN+rVV10": -0.27, "HSE06-D3(BJ)": -0.26, "rev-vdW-DF2": -0.24, "RPBE": -0.22}, {"member": "strained by −1.5% in its plane", "note": "Its own record lists a doubt. The program warned of one of its states in HSE06-D3(BJ).", "r²SCAN+rVV10": -0.34, "HSE06-D3(BJ)": -0.35, "rev-vdW-DF2": -0.31, "RPBE": -0.3}, {"member": "none", "note": "Its own record lists a doubt.", "r²SCAN+rVV10": -0.4, "HSE06-D3(BJ)": -0.39, "rev-vdW-DF2": -0.37, "RPBE": -0.38}, {"member": "strained by +1.5% in its plane", "note": "Its own record lists a doubt. The program warned of one of its states in HSE06-D3(BJ).", "r²SCAN+rVV10": -0.4, "HSE06-D3(BJ)": -0.35, "rev-vdW-DF2": -0.39, "RPBE": -0.46}, {"member": "strained by +3.0% in its plane", "note": "The program warned of one of its states in HSE06-D3(BJ).", "r²SCAN+rVV10": -0.35, "HSE06-D3(BJ)": -0.28, "rev-vdW-DF2": -0.35, "RPBE": -0.46}], "agreement": {"margin": 0.03, "all methods but RPBE": {"on_each_member's_sign": {"agree": 5, "disagree": 0}, "on_each_pair's_order": {"agree": 5, "disagree": 1, "too_close_to_tell": 4}}, "all methods": {"on_each_member's_sign": {"agree": 5, "disagree": 0}, "on_each_pair's_order": {"agree": 4, "disagree": 3, "too_close_to_tell": 3}}, "HSE06-D3(BJ) against r²SCAN+rVV10": {"on_each_member's_sign": {"agree": 5, "disagree": 0}, "on_each_pair's_order": {"agree": 6, "disagree": 0, "too_close_to_tell": 4}, "mean_difference": 0.026, "mean_absolute_difference_as_percent_of_the_mean_size": 8.5, "mean_absolute_difference_in_changes_between_members_as_percent_of_their_mean_size": 62.5}, "rev-vdW-DF2 against r²SCAN+rVV10": {"on_each_member's_sign": {"agree": 5, "disagree": 0}, "on_each_pair's_order": {"agree": 7, "disagree": 0, "too_close_to_tell": 3}, "mean_difference": 0.02, "mean_absolute_difference_as_percent_of_the_mean_size": 5.7, "mean_absolute_difference_in_changes_between_members_as_percent_of_their_mean_size": 25.0}, "RPBE against r²SCAN+rVV10": {"on_each_member's_sign": {"agree": 5, "disagree": 0}, "on_each_pair's_order": {"agree": 6, "disagree": 1, "too_close_to_tell": 3}, "mean_difference": -0.012, "mean_absolute_difference_as_percent_of_the_mean_size": 15.9, "mean_absolute_difference_in_changes_between_members_as_percent_of_their_mean_size": 131.3}}}, {"quantity": "the segregation energy from a deep layer to a bare top site, whose covering atom goes to the gas as half a molecule, in eV", "methods_and_checks": ["Plane-wave PAW DFT on slabs in the DFT code, with no zero-point terms. The structures were relaxed with r²SCAN+rVV10, and any other method is a single point on those. This sort of step missed our check against measurements. Against 6 measured segregation enthalpies on Si(001) and Ge(001), r²SCAN+rVV10 was off by 0.29 eV on average (53% of their mean size), and too low in 4. On the same structures the error was 0.30 eV (53%) in HSE06-D3(BJ), 0.26 eV (47%) in rev-vdW-DF2, 0.28 eV (51%) in RPBE. Of 9 differences over 0.3 eV between those cases, r²SCAN+rVV10 had the right sign in 8, and was off by 0.39 eV (72%) on average. The references are all one laboratory's, from growth that may not have reached equilibrium, and no compound was checked. RPBE has no dispersion term, so can put a state that dispersion binds, as it does a large adsorbed molecule, far too high. The methods' agreement is therefore also counted without it. "], "members": [{"member": "strained by −3.0% in its plane", "note": "Its own record lists a doubt. The program warned of one of its states in HSE06-D3(BJ).", "r²SCAN+rVV10": -1.67, "HSE06-D3(BJ)": -1.66, "rev-vdW-DF2": -1.58, "RPBE": -1.66}, {"member": "strained by −1.5% in its plane", "note": "Its own record lists a doubt. The program warned of one of its states in HSE06-D3(BJ).", "r²SCAN+rVV10": -1.63, "HSE06-D3(BJ)": -1.61, "rev-vdW-DF2": -1.55, "RPBE": -1.63}, {"member": "none", "note": "Its own record lists a doubt. The program warned of one of its states in HSE06-D3(BJ).", "r²SCAN+rVV10": -1.55, "HSE06-D3(BJ)": -1.52, "rev-vdW-DF2": -1.47, "RPBE": -1.57}, {"member": "strained by +1.5% in its plane", "note": "Its own record lists a doubt. The program warned of one of its states in HSE06-D3(BJ).", "r²SCAN+rVV10": -1.54, "HSE06-D3(BJ)": -1.54, "rev-vdW-DF2": -1.44, "RPBE": -1.53}, {"member": "strained by +3.0% in its plane", "note": "The program warned of one of its states in HSE06-D3(BJ).", "r²SCAN+rVV10": -1.46, "HSE06-D3(BJ)": -1.41, "rev-vdW-DF2": -1.39, "RPBE": -1.54}], "agreement": {"margin": 0.03, "all methods but RPBE": {"on_each_member's_sign": {"agree": 5, "disagree": 0}, "on_each_pair's_order": {"agree": 8, "disagree": 0, "too_close_to_tell": 2}}, "all methods": {"on_each_member's_sign": {"agree": 5, "disagree": 0}, "on_each_pair's_order": {"agree": 6, "disagree": 0, "too_close_to_tell": 4}}, "HSE06-D3(BJ) against r²SCAN+rVV10": {"on_each_member's_sign": {"agree": 5, "disagree": 0}, "on_each_pair's_order": {"agree": 9, "disagree": 0, "too_close_to_tell": 1}, "mean_difference": 0.022, "mean_absolute_difference_as_percent_of_the_mean_size": 1.4, "mean_absolute_difference_in_changes_between_members_as_percent_of_their_mean_size": 23.5}, "rev-vdW-DF2 against r²SCAN+rVV10": {"on_each_member's_sign": {"agree": 5, "disagree": 0}, "on_each_pair's_order": {"agree": 8, "disagree": 0, "too_close_to_tell": 2}, "mean_difference": 0.084, "mean_absolute_difference_as_percent_of_the_mean_size": 5.4, "mean_absolute_difference_in_changes_between_members_as_percent_of_their_mean_size": 13.7}, "RPBE against r²SCAN+rVV10": {"on_each_member's_sign": {"agree": 5, "disagree": 0}, "on_each_pair's_order": {"agree": 6, "disagree": 0, "too_close_to_tell": 4}, "mean_difference": -0.016, "mean_absolute_difference_as_percent_of_the_mean_size": 1.5, "mean_absolute_difference_in_changes_between_members_as_percent_of_their_mean_size": 41.2}}}]}